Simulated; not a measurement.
{"formula": "Cs4LaAc3Se8", "space_group": "R-3m", "property": "orbital make-up of the electronic states", "method": {"name": "r²SCAN+rVV10, with Löwdin's projections of the states", "program": "our DFT code", "known_error": "In our tests on 61 crystals, our DFT code and VASP agreed within 0.05 eV on a centre and 1 point on a share nine times in ten, but another choice of orbitals often changes a share by 10 to 60% of itself, and typically moves a centre by 0.1 eV, or by 0.3 for an early metal's d and 0.7 for a metal's p."}, "notes": ["Our DFT code projects the states on free atoms' orbitals, made orthogonal by Löwdin's method, and our own script averages over energy, so counts and shares are approximate.", "A shell's centre is the mean energy of the middle 80% of its filled states, over all its element's atoms, and its marks are the means around their 10% and 90% points. Its count includes its share of the bonds, so a formally empty shell has one too.", "Energies are from the valence-band top, and states are counted down to −12 eV, or −17 for Cs 5p, La 5d, Ac 6d and Se 4p. A shell may have gaps between its marks, so its centre is a mean and needn't be a level. Weight in a distant band can pull a mark far out, and the centre too.", "The shares of the highest filled and the lowest empty state are means over any states that are degenerate with them. Those within 0.3 eV can differ, since a flatter band nearby can outweigh that state.", "The rest of the states lies in shells that aren't named, such as most elements' outer s, or in no orbital, as between the atoms. Most metals' empty p shells aren't projected on, so their neighbours' counts and shares take in part of that weight.", "The empty d shell of Cs isn't projected on, so the other atoms' shares take in part of that weight.", "The d shells of La and Ac are wide enough to take in part of the neighbours' states, so their weight in the filled states can be too high.", "The f shell of La is empty in the free atom, so its count is mixed in from other states, and its weight in the filled states depends much on the projection.", "The f shell of Ac is empty in the free atom, so its count is mixed in from other states, and its weight in the filled states depends much on the projection.", "These states are calculated without spin–orbit coupling, which would split Cs 5p and Se 4p.", "The remaining notes are on the crystal's structure and ground state.", "The gap in r²SCAN+rVV10 is typically 20 to 30% too narrow, by our tests.", "With spin–orbit coupling a gap in r²SCAN+rVV10 is usually too narrow, so it needn't be nearer the real one than the gap without."], "values": {"filled_shells": {"Cs 5p": {"electrons_per_atom": 6.0, "centre_eV": -7.69, "lower_mark_eV": -8.0, "upper_mark_eV": -7.5}, "La 5d": {"electrons_per_atom": 1.7, "centre_eV": null, "lower_mark_eV": null, "upper_mark_eV": -0.6}, "La 4f": {"electrons_per_atom": 0.2, "centre_eV": -0.45, "lower_mark_eV": -2.7, "upper_mark_eV": -0.1}, "Ac 6d": {"electrons_per_atom": 1.8, "centre_eV": null, "lower_mark_eV": null, "upper_mark_eV": -0.6}, "Ac 5f": {"electrons_per_atom": 0.4, "centre_eV": -1.79, "lower_mark_eV": -10.5, "upper_mark_eV": -0.2}, "Se 4p": {"electrons_per_atom": 4.8, "centre_eV": -0.87, "lower_mark_eV": -1.8, "upper_mark_eV": -0.2}}, "shares_within_0.3_eV_of_the_valence_band_top_percent": {"Se 4p": 88, "Ac 5f": 4, "Ac 6d": 2, "La 4f": 1, "the rest": 4}, "shares_within_0.3_eV_of_the_conduction_band_bottom_percent": {"Ac 6d": 47, "La 5d": 19, "Se 4p": 6, "Ac 5f": 1, "La 4f": 1, "the rest": 26}, "shares_of_the_highest_filled_state_percent": {"Se 4p": 88, "Ac 5f": 8, "La 4f": 2, "the rest": 2}, "shares_of_the_lowest_empty_state_percent": {"Ac 6d": 44, "La 5d": 24, "Se 4p": 6, "the rest": 27}}, "structure": {"cell": {"a": 9.124, "c": 25.027}, "sites": [["Cs", "3a", 0, 0, 0], ["Cs", "9e", 0.5, 0, 0], ["La", "3b", 0, 0, 0.5], ["Ac", "9d", 0.5, 0, 0.5], ["Se", "6c", 0, 0, 0.2334], ["Se", "18h", 0.1633, 0.8367, 0.5655]], "relaxed_in": "r²SCAN+rVV10", "starting_structure": "a calculated one from the Alexandria database"}, "ground_state": {"method": "r²SCAN+rVV10", "program": "our DFT code", "energy_above_hull_meV_per_atom": 2, "magnetic_order": "none"}, "notes_on_the_results": {"notes": ["Part of La 5d lies far down, among the s bands, which pull its lower mark down to −9.7 eV, and can pull its centre too, which comes out at −1.91 eV, so neither is given as a value.", "Part of Ac 6d lies far down, among the s bands, which pull its lower mark down to −11.0 eV, and can pull its centre too, which comes out at −2.51 eV, so neither is given as a value.", "The highest energy at which Cs 5p holds most of the states is −7.46 eV, and the next band begins 5.20 eV above that."]}, "run_times": {"this_property": ["Our DFT code, r²SCAN+rVV10 single point with density of states (16 atoms, 4×4×4 k-mesh, 8×8×8 k-mesh for the density of states): 1.8 min on 16 vCPUs (Intel Xeon)."]}}